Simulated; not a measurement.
{"formula": "Ba2Pd2Ga", "space_group": "R-3m", "property": "magnetic ground state among collinear orders", "method": {"name": "r²SCAN+rVV10", "program": "dft", "known_error": "On metals with no moment on V to Ni or in an f shell in our tests, it told rightly whether a magnet has a net moment or is an antiferromagnet in 4 of 7, gave moments to 7 of 18 that have no magnetic order, and made weak magnets' moments several times too large. Its competing phases and elements may have used any of our builds. Put on one zero, their energies agreed within 0.13 meV per atom in nine of ten, but about one magnetic run in fifty ended in another state."}, "notes": ["The moments are spins alone, and a site's is that within a sphere whose radius is about 0.4 of its atom's shortest bond.", "The polarisation is averaged over about 0.1 eV.", "r²SCAN+rVV10 can give a metal moments that are too large, or that the real one lacks, and can choose the wrong order."], "caution": "Some of these results are doubtful; see the notes after them.", "structure": {"cell": {"a": 4.401, "c": 28.487}, "sites": [["Ba", "6c", 0, 0, 0.4259], ["Pd", "6c", 0, 0, 0.3126], ["Ga", "3a", 0, 0, 0]], "relaxed_in": "r²SCAN+rVV10", "starting_structure": "a calculated one from the Alexandria database"}, "values": {"magnetic_order": "ferromagnetic", "kind_of_order_is_decided_in_this_method": false, "net_moment_μB_per_formula_unit": 0.75, "magnetisation_T": 0.055, "site_moments_μB": {"Ba": 0.05}, "spin_polarisation_at_fermi_level_percent": 14, "list_of_orders": [{"order": "parallel spins", "energy_meV_per_magnetic_atom": 0}, {"order": "no moments", "energy_meV_per_magnetic_atom": 25}]}, "ground_state": {"method": "r²SCAN+rVV10", "program": "dft", "energy_above_hull_meV_per_atom": 58}, "notes_on_the_results": {"notes": ["By their coarse meshes of k-points, the list's energies can be several meV off.", "Another structure of this formula, one built by analogy with a form of Ca₂Pd₂Ga, in space group C2/c, lies 51 meV per atom below the crystal.", "The magnetic order is undecided, since no order with opposed spins was tried. The values are for parallel spins.", "This is the lowest state found from two collinear starts. The list's distances and energies, per Ba, are from rougher runs with fewer k-points, on the structure relaxed from parallel spins. With the two compared states relaxed and with the full k-points, the best other state lies 21 meV per Ba higher. Most of the moment lies outside the spheres of the atoms that count as magnetic, so these energies aren't couplings between those atoms' spins."]}}